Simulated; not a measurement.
{"reaction": "NiCl2(NH3) → NiCl2 + NH3", "what": "Loss of NH3 from amminedichloronickel as a neutral molecule, in the gas", "ligands": {"NH3": "ammine"}, "about": "Each species is calculated as one uncharged molecule in vacuum, in its lowest form found, whatever its form in a real solid, liquid or vapour. Molecules are chosen to fill series, and some have never been made.", "series": ["Loss of NH3 from MCl2(NH3) as a neutral molecule, in the gas", "Loss of L from NiCl2L as a neutral molecule, in the gas"], "method": {"program": "The DFT code, in Gaussian basis sets, with all electrons and scalar relativity (X2C).", "structures": "Shapes, conformers and spins were searched with the learned potential OrbMol-v2. The lowest few of each spin were then relaxed in PBE0-D3(BJ), which also gave the harmonic vibrations. That used x2c-TZVPPall on C and H, and the energies' basis on other atoms.", "energies": "Single points on those structures, each with a search for lower electronic states, in x2c-TZVPPall (quadruple zeta from K on) with added diffuse functions, and with no counterpoise correction. Open shells are unrestricted, and so is a singlet where that lowers it. Each species has the spin that is lowest in ωB97M-V, which is the main method. ωB97M(2) is a double hybrid. Its second-order term can fail badly for a partly filled d shell, above all in the first row.", "CCSD(T)": "On restricted Hartree–Fock orbitals, in x2c-TZVPPall, plus MP2's change on going to x2c-QZVPPall with added diffuse functions. Hf to Hg instead have cc-pwCVTZ-PP and cc-pwCVQZ-PP, with core potentials. The valence is correlated, with any shells just under it, and the rest is frozen. It isn't extrapolated to a complete basis. Where CCSD(T)'s reference wasn't Hartree–Fock's lowest determinant, both runs of MP2 kept that reference, by maximum overlap. ", "thermal_terms": "An ideal gas at 1 bar, of rigid rotors with PBE0-D3(BJ)'s unscaled harmonic vibrations. The entropy of modes under about 100 cm⁻¹ is damped by Grimme's formula. Only one conformer counts, so entropies and free energies of floppy molecules are rough. All the methods share these terms, and the spin–orbit shift.", "charges_and_bond_orders": "Intrinsic charges and spin populations come from the DFT code's own form of intrinsic atomic orbitals, and bond orders are Wiberg–Mayer indices in similar orbitals.", "spin_orbit_coupling": "Only degenerate radicals' first-order lowering is counted, from their PBE0 orbitals, or for a free atom from the DFT code's built-in PBE atom."}, "check_against_measurements": "On 25 measured binding enthalpies of neutral ligands (mostly CO on transition metals, and amines and ethers on group 13), ωB97M-V is off by a mean of 13 kJ/mol (12%), and misses the marks that were set beforehand. Its changes between like molecules are 52% off, and 23 of the 27 clear ones have the right sign. The other methods' mean errors are PBE0-D3(BJ) 14% (a miss), r²SCAN-D4 17% (a miss), ωB97M(2) 27% (a miss), CCSD(T) 9.9% on 18. CCSD(T)'s leaves out 2 cases with a free Cu atom or opposed spins, withheld by a rule made after this check showed that such values can be far off.", "check_of_the_search": "Of 139 random reactions that were searched again, with 2.5 times the effort and other random starts, 0 of 263 species and 2 of 32 saddles came out over 4 kJ/mol lower. The largest fall in a barrier was 41 kJ/mol (13%). The reaction enthalpies moved by a mean of 0.1 kJ/mol (0.04%). That leaves out 1 whose repeat hadn't ended.", "doubts": ["Some of these results are doubtful; see the notes after them."], "products_less_reactants": {"enthalpy_at_298_K_kJ_per_mol": {"ωB97M-V": 116.6, "PBE0-D3(BJ)": 117.9, "r²SCAN-D4": 116.3, "ωB97M(2)": 118.3, "CCSD(T)": 118.4}, "agreement": "The 5 values agree on its sign. They span 2 kJ/mol, or 2% of ωB97M-V's.", "its_parts_kJ_per_mol": {"ωB97M-V electronic energy": 124.6, "spin–orbit shift": -0.2, "PBE0-D3(BJ) zero-point energy": -10.7, "heating to 298 K": 2.9}, "PBE0-D3(BJ)_entropy_at_298_K_J_per_mol_K": 111, "ωB97M-V_Gibbs_energy_at_1_bar_kJ_per_mol": {"298 K": 84, "500 K": 60, "700 K": 37}, "D3(BJ)_dispersion's_part_of_PBE0's_value_kJ_per_mol": 7.4}, "the_broken_bond_in_PBE0-D3(BJ)": {"ligand": "NH3", "distances_Å": {"Ni–N": 2.024}, "bond_order": 0.34, "relaxed_force_constant_N_per_m": 130, "ligand's_intrinsic_charge_e": 0.15, "ligand's_Bader_charge_e": 0.16, "electronic_energy_to_part_the_unrelaxed_fragments_kJ_per_mol": 139, "their_relaxation_afterwards_kJ_per_mol": {"the rest": -13, "the ligand": 0}}, "ceilings_on_the_rate": {"method": "A rough ceiling, as no path was searched: the equilibrium constant, times the rate at which the two products would rejoin if every collision of hard spheres 5 Å across did so, and at most kT/h. A barrier to rejoining, a change of spin or the need to line up makes the real rate lower, perhaps by powers of ten. It's the forward rate alone, in the high-pressure limit, so a small molecule at a reactor's pressure can be far slower, and a surface far faster. The rates aren't checked against measurements, and an error of 10 kJ/mol changes one 8-fold at 300 °C. The methods share their entropies, whose error can be tenfold too, and isn't in the spread.", "200 °C": {"log10_of_the_rate_per_s": {"ωB97M-V": 3.0, "PBE0-D3(BJ)": 2.9, "r²SCAN-D4": 3.0, "ωB97M(2)": 2.8, "CCSD(T)": 2.8}, "spread_across_methods_in_powers_of_ten": 0.2, "in_ωB97M-V": {"set_by": "the products' parting", "ΔH_kJ_per_mol": 116, "log10_of_the_prefactor_of_exp(−ΔH/RT)_per_s": 15.8}}, "300 °C": {"log10_of_the_rate_per_s": {"ωB97M-V": 5.2, "PBE0-D3(BJ)": 5.1, "r²SCAN-D4": 5.3, "ωB97M(2)": 5.1, "CCSD(T)": 5.1}, "spread_across_methods_in_powers_of_ten": 0.2, "in_ωB97M-V": {"set_by": "the products' parting", "ΔH_kJ_per_mol": 115, "log10_of_the_prefactor_of_exp(−ΔH/RT)_per_s": 15.7}}, "400 °C": {"log10_of_the_rate_per_s": {"ωB97M-V": 6.8, "PBE0-D3(BJ)": 6.7, "r²SCAN-D4": 6.8, "ωB97M(2)": 6.7, "CCSD(T)": 6.7}, "spread_across_methods_in_powers_of_ten": 0.2, "in_ωB97M-V": {"set_by": "the products' parting", "ΔH_kJ_per_mol": 114, "log10_of_the_prefactor_of_exp(−ΔH/RT)_per_s": 15.7}}}, "species": [{"species": "NiCl2(NH3)", "name": "amminedichloronickel", "formula": "H3Cl2NNi", "spin": "triplet", "⟨S²⟩_in_ωB97M-V": 2.006, "spins_tried": ["singlet", "triplet"], "electronic_energies_of_other_low_spins_over_this_one_kJ_per_mol": {"broken-symmetry singlet (a mixture of spins, with ⟨S²⟩ = 0.79 in ωB97M-V)": {"ωB97M-V": 46.6, "PBE0-D3(BJ)": 42.1, "r²SCAN-D4": 43.4, "ωB97M(2)": 27.5}}, "starts_relaxed": {"by the learned potential": 82, "by DFT, until clearly higher": 10}, "in_PBE0-D3(BJ)": {"bonds_to_the_centre": [{"ligand": "Cl", "count": 2, "distances_Å": {"Ni–Cl": 2.124}, "bond_order": 0.56, "relaxed_force_constant_N_per_m": 205, "ligand's_intrinsic_charge_e": -0.65}, {"ligand": "NH3", "count": 1, "distances_Å": {"Ni–N": 2.024}, "bond_order": 0.34, "relaxed_force_constant_N_per_m": 130, "ligand's_intrinsic_charge_e": 0.15}], "angles_degrees": {"Cl–Ni–Cl": [158], "Cl–Ni–N": [101]}, "centre's_charge_e": {"intrinsic": 1.15, "Bader": 1.09}, "centre's_intrinsic_spin_population": 1.68, "dipole_moment_D": 5.32, "highest_filled_level_eV": -7.82, "orbital_gap_eV": 4.5, "zero_point_energy_kJ_per_mol": 107.6, "entropy_at_298_K_J_per_mol_K": 366, "strongest_harmonic_infrared_bands_[cm⁻¹,km/mol]": [[450, 105], [641, 51], [1218, 157], [1652, 51], [3617, 81]], "atoms_Å": "Ni 0.000 0.000 0.000; Cl -0.632 -1.974 0.463; Cl -0.095 2.115 -0.178; N 1.843 -0.355 -0.756; H 2.477 -0.666 -0.028; H 1.812 -1.086 -1.458; H 2.223 0.488 -1.172"}}, {"species": "NiCl2", "name": "nickel dichloride", "formula": "Cl2Ni", "spin": "triplet", "⟨S²⟩_in_ωB97M-V": 2.007, "spins_tried": ["singlet", "triplet"], "electronic_energies_of_other_low_spins_over_this_one_kJ_per_mol": {"broken-symmetry singlet (a mixture of spins, with ⟨S²⟩ = 1.00 in ωB97M-V)": {"ωB97M-V": 66.2, "PBE0-D3(BJ)": 56.2, "r²SCAN-D4": 55.9, "ωB97M(2)": 49.9}}, "starts_relaxed": {"by the learned potential": 14, "by DFT, until clearly higher": 7}, "in_PBE0-D3(BJ)": {"bonds_to_the_centre": [{"ligand": "Cl", "count": 2, "distances_Å": {"Ni–Cl": 2.054}, "bond_order": 0.73, "relaxed_force_constant_N_per_m": 266, "ligand's_intrinsic_charge_e": -0.55}], "angles_degrees": {"Cl–Ni–Cl": [180]}, "centre's_charge_e": {"intrinsic": 1.11, "Bader": 1.05}, "centre's_intrinsic_spin_population": 1.67, "dipole_moment_D": 0.0, "highest_filled_level_eV": -9.29, "orbital_gap_eV": 4.77, "zero_point_energy_kJ_per_mol": 6.3, "entropy_at_298_K_J_per_mol_K": 284, "strongest_harmonic_infrared_bands_[cm⁻¹,km/mol]": [[526, 133]], "atoms_Å": "Ni 0.000 0.000 0.000; Cl -1.714 0.454 1.037; Cl 1.713 -0.454 -1.037"}}, {"species": "NH3", "name": "ammonia", "formula": "H3N", "smiles": "N", "spin": "singlet"}], "notes_on_the_results": {"doubts": ["The DFT code warned of NiCl2 in CCSD(T) (reference not lowest), so that method's value is less sure."]}, "run_times": ["search over shapes, conformers and spins, with the learned potential OrbMol-v2, 3 runs (3 to 7 atoms): 11 to 41 s each on 4 vCPUs (AMD EPYC, Intel Xeon).", "PBE0-D3(BJ) relaxations and vibrations, in the DFT code, 3 runs (3 to 7 atoms): 7 to 2,440 s each on 4 vCPUs (AMD EPYC).", "single points in four functionals, with PBE0's charges and bond orders, in the DFT code, 5 runs (3 to 7 atoms): 15 to 253 s each on 4 vCPUs (AMD EPYC).", "CCSD(T) in a triple-zeta basis, and MP2 in a quadruple-zeta one, in the DFT code (7 atoms): 537 s on 8 vCPUs (AMD EPYC).", "CCSD(T) in a triple-zeta basis, and MP2 in a quadruple-zeta one, in the DFT code, 3 runs (3 to 4 atoms): 3 to 153 s each on 4 vCPUs (AMD EPYC, Intel Xeon).", "PBE0-D3(BJ) single points of the two unrelaxed fragments, in the DFT code (3 atoms): 22 s on 4 vCPUs (AMD EPYC)."]}